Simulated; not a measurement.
{"formula": "AlNbO4", "space_group": "C2/m", "property": "Seebeck coefficient against doping and temperature", "of": {"carriers": "holes"}, "method": {"name": "Boltzmann equation at a constant relaxation time, on r²SCAN's bands with spin–orbit coupling", "program": "The DFT code and BoltzTraP2 26.3.1", "known_error": "In our only tests with gaps over 1 eV in r²SCAN, on three oxides and TiCoSb, whose gaps reach 2.2 eV, it fell short of all 14 measured coefficients, typically by a third. Our checks add no k-points between the lines that a note describes, so a value can occasionally be off by several times what they show, above all where many bands cross near an edge, as in a supercell."}, "notes": ["Each mass is that of one parabolic band with as many holes and the same conductivity or Seebeck coefficient.", "The values without an axis are for grains of all orientations side by side. In so low a symmetry the axes are the conductivity's principal ones, which are found anew at each doping and temperature.", "While one sign of carrier conducts, the coefficient depends on how the relaxation time changes with energy, and not on its length. The second set of values has scattering in proportion to the density of states, which in doped crystals missed measurements by more, nearly always falling short, and sometimes had the wrong sign.", "The highest power factor is sought among the dopings of 10¹⁷ to 10²¹ per cm³ that give the coefficient the carriers' own sign, and leave the Fermi level within 0.5 eV of the gap.", "Doping only moves the Fermi level in the static crystal's bands, which is crude at 10²¹ per cm³. Phonon drag and polarons are left out, and whether the crystal can be so doped or so heated isn't calculated.", "The remaining notes are on the crystal's structure and ground state.", "A crystal with this formula and space group has been made, but this one began from another, predicted structure, and needn't have the same arrangement of atoms.", "In a wide-gap oxide of Ti, V, Nb, Ta, Mo or W, the gap in r²SCAN is typically 0 to 15% below the measured edge of absorption, by our tests."], "caution": "Some of these results are doubtful; see the notes after them.", "values": {"net_doping_per_cm3": [1e+18, 1e+19, 1e+20, 1e+21], "seebeck_coefficient_microvolt_per_K": {"300 K": [722, 524, 326, 130], "600 K": [770, 571, 372, 172], "900 K": [792, 593, 394, 193]}, "seebeck_coefficient_with_scattering_by_density_of_states_microvolt_per_K": {"300 K": [698, 499, 302, 111], "600 K": [765, 567, 368, 173], "900 K": [794, 596, 397, 198]}, "seebeck_coefficient_by_axis_microvolt_per_K": {"best conducting": {"300 K": [718, 520, 321, 125], "600 K": [771, 573, 374, 176], "900 K": [797, 599, 400, 200]}, "second": {"300 K": [729, 530, 332, 133], "600 K": [766, 567, 368, 165], "900 K": [782, 584, 385, 181]}, "third": {"300 K": [708, 510, 314, 143], "600 K": [786, 588, 390, 195], "900 K": [812, 614, 415, 216]}}, "conductivity_over_relaxation_time_1e18_per_ohm_m_s": {"300 K": [0.0033, 0.033, 0.32, 2.7], "600 K": [0.002, 0.02, 0.2, 1.7], "900 K": [0.0014, 0.014, 0.14, 1.3]}, "conductivity_over_relaxation_time_by_axis_1e18_per_ohm_m_s": {"best conducting": {"300 K": [0.0052, 0.051, 0.5, 4.1], "600 K": [0.0031, 0.031, 0.31, 2.7], "900 K": [0.0023, 0.023, 0.22, 2.0]}, "second": {"300 K": [0.0043, 0.042, 0.42, 3.6], "600 K": [0.0026, 0.026, 0.26, 2.3], "900 K": [0.0018, 0.018, 0.18, 1.6]}, "third": {"300 K": [0.00041, 0.0041, 0.039, 0.3], "600 K": [0.00026, 0.0026, 0.026, 0.23], "900 K": [0.0002, 0.002, 0.02, 0.19]}}, "fermi_level_below_the_valence_band_top_eV": {"300 K": [-0.17, -0.11, -0.05, 0.02], "600 K": [-0.39, -0.27, -0.15, -0.02], "900 K": [-0.62, -0.44, -0.26, -0.07]}, "conductivity_mass_in_electron_masses": {"300 K": [8.6, 8.6, 8.8, 10], "600 K": [14, 14, 14, 16], "900 K": [20, 20, 20, 22]}, "seebeck_mass_in_electron_masses": {"300 K": [5.9, 5.9, 5.8, 5.0], "600 K": [4.2, 4.2, 4.2, 3.7], "900 K": [3.4, 3.4, 3.3, 3.0]}, "highest_power_factor_over_relaxation_time_1e10_W_per_m_K2_s": {"300 K": 5.2, "600 K": 5.2, "900 K": 4.8}, "doping_at_that_power_factor_per_cm3": {"300 K": 5e+20, "600 K": 7e+20, "900 K": 9e+20}, "seebeck_coefficient_at_that_power_factor_microvolt_per_K": {"300 K": 188, "600 K": 199, "900 K": 200}, "gap_of_these_bands_eV": 3.39}, "structure": {"cell": {"a": 12.052, "b": 3.76, "c": 13.015, "beta": 106.65}, "sites": [["Al", "4i", 0.0946, 0, 0.3439], ["Al", "4i", 0.195, 0, 0.1537], ["Nb", "4i", 0.1074, 0, 0.8655], ["Nb", "4i", 0.1979, 0, 0.6347], ["O", "4i", 0.0573, 0, 0.188], ["O", "4i", 0.0621, 0, 0.683], ["O", "4i", 0.1332, 0, 0.0086], ["O", "4i", 0.1379, 0, 0.4924], ["O", "4i", 0.258, 0, 0.3223], ["O", "4i", 0.269, 0, 0.8289], ["O", "4i", 0.3522, 0, 0.1469], ["O", "4i", 0.3693, 0, 0.6525]], "relaxed_in": "r²SCAN", "starting_structure": "a calculated one from the Materials Project"}, "ground_state": {"method": "r²SCAN", "program": "dft", "energy_above_hull_meV_per_atom": 39, "magnetic_order": "none"}, "notes_on_the_results": {"notes": ["The holes are so heavy that they may hop rather than move in bands, which the calculation assumes.", "The bands have a gap of 3.39 eV, against a gap of 3.39 eV without spin–orbit coupling.", "The sums count the calculated bands' states within 1.2 eV of the band edges, with BoltzTraP2's limit on the Fermi function's argument (fd._FD_XMAX) set to 60. For the second set, our script finds the mean squared velocity at each energy in bins of 0.005 meV, on up to eight randomly shifted k-meshes.", "BoltzTraP2 interpolated the bands from 929 k-points that symmetry leaves distinct, and misses further points near the edges by about 1 meV. The crystal's lattice planes lie up to 12.5 Å apart, so each k-point near a band edge was put on a line of 16 across the zone, at right angles to those planes. As a check, the sums were repeated with lines of half as many, and with a Fourier series that is smoother from one line to the next, each time with other random shifts. That changes the given tables of Seebeck coefficients and conductivities by 1% or less, with a coefficient's size taken as at least 86 μV/K and at most 500.", "The remaining notes are on the crystal's structure and ground state.", "The crystal lies 39 meV per atom above another structure of this formula, one from the Materials Project in space group C2/m too but with its atoms arranged differently."]}, "run_times": {"this_property": ["r²SCAN+SOC single point with band energies, 2 runs (24 atoms, 36 k-points): 33 s (bands at 43 k-points) and 47 s (bands at 80 k-points) on 16 vCPUs (Intel Xeon).", "r²SCAN+SOC single point with band energies, 4 runs (24 atoms, 36 k-points, bands at 213 k-points): 56 s to 3.2 min each on 16 vCPUs (Intel Xeon), summing to 8.0 min.", "BoltzTraP2, band interpolation and Boltzmann transport, 3 runs (24 atoms, 15 bands): from 21 s (469 irreducible k-points) to 43 s (929 irreducible k-points) on 4 vCPUs (AMD EPYC), summing to 97 s.", "Together these used 2.6 vCPU-hours."]}}